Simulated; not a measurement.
{"material": "amorphous Zr₈₂Al₁₂La₆ oxide", "family": "amorphous high-κ oxides", "design": {"base": "Zr", "second": "La", "second_percent": 6, "third": "Al", "third_percent": 12, "fourth": null, "fourth_percent": 0, "nitrogen": 0}, "nominal_atomic_percent": {"Al": 4.12, "La": 2.06, "O": 65.64, "Zr": 28.18}, "method": "One cell of this glass, which learned potentials quenched from the melt and DFT then relaxed. One cell's values scatter about the glass's. Springs kept the hot anions from pairing. So fast a quench leaves more disorder than a real glass has, and the composition may really crystallise or unmix. VASP then calculated the cells in r²SCAN+rVV10 at one k-point, without spin. A cell counts as relaxed if no force is over 0.15 eV/Å. A learned potential proposes how the ions follow a strain or a field, and directions in which it slides are pinned. That can leave one cell's modulus a fifth too high. The moduli are Voigt's averages, an upper bound. Neighbours are counted within 1.32 times the cation's usual distance to its three nearest anions, and their means are over the cations. The mean bond length averages each kind of bond's median. The formation energy is from the elements' crystals and molecules, whose runs had their own cutoff and k-meshes, with no correction. The electrons' responses are plain r²SCAN's. The spectrum is of independent electrons on a finer mesh, with the empty bands raised by HSE06's shift. Tauc's line is fitted where α is 30,000 to 200,000 per cm, and no gap is given where it ends well below the cells' lowest transitions. The index is at 633 nm, from ε∞ in a finite field, with that spectrum's dispersion.", "check_against_measurements": {"summary": "Against measurements on dense films and bulk glasses of oxides and oxynitrides, this method's mean error, and its root-mean-square error in a change, were: density 1% low and 5% (45 cases); Young's modulus 18% low and 21% (29 cases); index 1% high and 3% (34 cases); dielectric constant κ 3% low and 37% (76 cases); Tauc gap 13% low and 23% (31 cases, and 1 with no value). Over amorphous materials of all sorts, they were 1% high and 2% for 50 bond lengths, and 1% high and 13% for 53 coordination numbers. No formation energy or thermal conductivity was compared.", "properties": {"density": {"bar": "met", "least_change_taken_as_resolved": "12%"}, "Young's modulus": {"bar": "missed, with an error in a change of 21% (23% among films), against a bar of 11% and 64% for predicting no change", "least_change_taken_as_resolved": "26%"}, "refractive index": {"bar": "missed, with an error in a change of 4.1% among films, against a bar of 3.5% and 19% for predicting no change", "least_change_taken_as_resolved": "7%"}, "dielectric constant κ": {"bar": "missed, with an error in a change of 37% (45% among films), against a bar of 15% and 90% for predicting no change", "least_change_taken_as_resolved": "57%"}, "Tauc gap": {"bar": "missed, with an error in a change of 23%, against a bar of 9% and 39% for predicting no change", "least_change_taken_as_resolved": "26%"}, "mean bond length": {"bar": "missed, with an error in a change of 2.7% among films, against a bar of 2% and 22% for predicting no change", "least_change_taken_as_resolved": "4%"}, "mean coordination number": {"bar": "missed, with an error in a change of 13% (15% among films), against a bar of 10% and 69% for predicting no change", "least_change_taken_as_resolved": "17%"}}}, "known_limit": "In the comparison with measurements, five of nine films with much La or Zr had a calculated κ of 1.6 to 1.8 times the measured one, though two of LaLuO₃ had a third too little. So a rise in κ that comes from adding either may not be real.", "atoms_in_the_cell": {"Al": 4, "La": 2, "O": 65, "Zr": 28}, "density_g_per_cm3": 5.545, "youngs_modulus_gpa": 150.121, "mean_coordination": 6.559, "mean_bond_length_angstrom": 2.146, "formation_energy_ev_per_atom": -3.655, "static_dielectric_constant": 24.049, "refractive_index": 2.17, "tauc_gap_ev": 5.13, "bulk_modulus_gpa": 142.56, "shear_modulus_gpa": 56.671, "electronic_dielectric_constant": 4.553, "hse06_gap_between_levels_at_gamma_ev": 5.116, "failures": [], "structure_from_the_learned_potential": {"cubic_cell_side_angstrom": 10.608, "positions_angstrom": {"Al": [[1.477, 6.807, 4.819], [2.377, 9.521, 5.768], [8.966, 1.92, 5.946], [4.671, 1.053, 5.616]], "La": [[9.613, 6.955, 0.337], [0.831, 1.929, 3.502]], "O": [[4.47, 1.546, 9.899], [7.772, 8.195, 10.131], [2.971, 9.945, 9.941], [3.364, 0.094, 4.833], [4.465, 5.296, 4.879], [8.758, 0.319, 5.023], [5.307, 7.272, 1.183], [9.648, 3.544, 6.987], [8.064, 5.935, 7.294], [0.297, 6.156, 8.25], [10.05, 0.785, 7.015], [4.064, 4.489, 9.478], [9.241, 2.148, 9.378], [8.604, 5.31, 4.815], [1.546, 0.911, 8.958], [2.333, 0.375, 2.043], [0.449, 1.674, 0.712], [7.287, 0.312, 1.981], [6.458, 3.056, 9.647], [5.865, 0.53, 4.47], [2.65, 3.258, 0.898], [3.108, 6.139, 0.374], [6.175, 4.051, 7.19], [6.66, 3.751, 4.178], [1.331, 2.44, 5.718], [8.189, 8.49, 4.947], [4.927, 8.168, 9.179], [3.016, 5.593, 7.295], [6.583, 9.705, 8.035], [7.702, 1.822, 7.215], [6.146, 3.717, 1.526], [8.015, 8.46, 2.306], [0.749, 5.406, 0.369], [7.338, 0.394, 10.195], [2.275, 6.461, 3.309], [2.879, 3.015, 7.554], [1.08, 9.288, 7.036], [3.198, 8.593, 2.373], [5.712, 7.039, 6.76], [3.62, 9.511, 7.198], [0.143, 3.901, 2.316], [2.63, 3.604, 3.577], [10.458, 7.483, 2.623], [2.427, 7.586, 8.967], [1.126, 5.195, 5.465], [0.984, 3.644, 9.192], [4.928, 1.151, 7.328], [1.018, 9.607, 4.495], [8.933, 4.771, 9.893], [8.515, 5.634, 2.077], [9.314, 2.676, 4.36], [4.309, 5.219, 2.288], [4.941, 10.028, 0.795], [9.909, 10.079, 9.776], [4.353, 2.706, 5.212], [10.138, 10.415, 2.302], [6.502, 5.969, 9.521], [8.549, 2.557, 1.363], [8.893, 8.867, 7.586], [6.466, 6.59, 3.925], [5.566, 8.921, 3.25], [2.862, 7.783, 5.462], [10.427, 7.321, 5.328], [4.731, 1.712, 2.235], [1.174, 8.499, 0.434]], "Zr": [[2.468, 1.41, 0.257], [10.011, 5.597, 6.612], [7.385, 10.018, 3.844], [10.264, 3.568, 0.201], [4.749, 10.294, 8.73], [3.819, 7.425, 7.369], [2.051, 4.903, 1.985], [4.803, 3.021, 8.277], [4.238, 10.429, 2.899], [9.234, 0.67, 0.74], [3.468, 8.156, 0.258], [7.044, 7.588, 8.296], [2.062, 5.436, 9.221], [8.355, 3.846, 3.018], [4.816, 3.525, 3.317], [6.176, 1.793, 0.704], [7.963, 3.738, 8.454], [8.34, 0.218, 8.363], [6.56, 5.391, 5.612], [2.808, 4.018, 5.739], [6.62, 8.915, 0.982], [4.541, 6.967, 3.372], [8.735, 7.009, 3.65], [1.152, 9.481, 9.054], [5.294, 5.257, 0.276], [0.799, 2.288, 7.686], [1.044, 9.086, 2.436], [9.882, 9.372, 5.906]]}}, "structure_relaxed_by_dft": {"cubic_cell_side_angstrom": 10.603, "positions_angstrom": {"Al": [[1.478, 6.795, 4.819], [2.373, 9.531, 5.775], [8.957, 1.921, 5.943], [4.684, 1.054, 5.615]], "La": [[9.603, 6.948, 0.345], [0.829, 1.918, 3.502]], "O": [[4.463, 1.55, 9.891], [7.763, 8.186, 10.119], [2.968, 9.94, 9.948], [3.372, 0.094, 4.839], [4.467, 5.291, 4.865], [8.757, 0.326, 5.012], [5.314, 7.26, 1.177], [9.645, 3.541, 6.992], [8.057, 5.926, 7.295], [0.292, 6.142, 8.248], [10.043, 0.787, 7.003], [4.059, 4.486, 9.473], [9.244, 2.146, 9.375], [8.601, 5.311, 4.818], [1.539, 0.91, 8.958], [2.332, 0.371, 2.047], [0.446, 1.667, 0.724], [7.281, 0.319, 1.973], [6.454, 3.07, 9.651], [5.868, 0.525, 4.461], [2.645, 3.258, 0.906], [3.101, 6.132, 0.375], [6.168, 4.053, 7.187], [6.655, 3.751, 4.181], [1.33, 2.426, 5.72], [8.191, 8.491, 4.942], [4.919, 8.161, 9.171], [3.013, 5.591, 7.285], [6.578, 9.703, 8.024], [7.692, 1.821, 7.214], [6.152, 3.706, 1.54], [8.033, 8.457, 2.295], [0.747, 5.405, 0.376], [7.33, 0.398, 10.182], [2.288, 6.457, 3.317], [2.875, 3.02, 7.554], [1.076, 9.291, 7.035], [3.203, 8.59, 2.36], [5.709, 7.048, 6.747], [3.607, 9.511, 7.206], [0.133, 3.902, 2.318], [2.631, 3.599, 3.577], [10.47, 7.472, 2.636], [2.421, 7.582, 8.962], [1.121, 5.186, 5.462], [0.99, 3.633, 9.201], [4.922, 1.147, 7.329], [1.014, 9.629, 4.497], [8.927, 4.773, 9.896], [8.505, 5.633, 2.08], [9.306, 2.681, 4.369], [4.311, 5.211, 2.276], [4.946, 10.029, 0.787], [9.899, 10.072, 9.773], [4.357, 2.703, 5.214], [10.125, 10.393, 2.299], [6.499, 5.959, 9.501], [8.544, 2.558, 1.357], [8.89, 8.863, 7.581], [6.474, 6.593, 3.919], [5.577, 8.914, 3.222], [2.842, 7.789, 5.468], [10.429, 7.319, 5.329], [4.724, 1.705, 2.233], [1.166, 8.493, 0.433]], "Zr": [[2.46, 1.411, 0.255], [9.998, 5.598, 6.6], [7.393, 10.012, 3.831], [10.257, 3.563, 0.205], [4.751, 10.29, 8.734], [3.815, 7.426, 7.356], [2.048, 4.903, 1.988], [4.796, 3.017, 8.274], [4.234, 10.421, 2.895], [9.221, 0.668, 0.739], [3.469, 8.141, 0.251], [7.047, 7.585, 8.281], [2.057, 5.432, 9.218], [8.352, 3.843, 3.02], [4.813, 3.521, 3.315], [6.171, 1.789, 0.704], [7.95, 3.757, 8.452], [8.333, 0.216, 8.356], [6.545, 5.392, 5.607], [2.808, 4.017, 5.736], [6.618, 8.906, 0.981], [4.551, 6.962, 3.346], [8.736, 7.006, 3.65], [1.15, 9.473, 9.053], [5.304, 5.238, 0.27], [0.791, 2.289, 7.686], [1.05, 9.081, 2.43], [9.885, 9.382, 5.898]]}}, "run_times": ["melt and quench on the learned potential PET-MAD-S 1.6 (with VASP's single points, to correct its pressure), 6 runs (99 atoms): 7,143 to 8,344 s each on 4 vCPUs (AMD EPYC).", "r²SCAN+rVV10 relaxation in VASP, 6 runs (99 atoms): 379 to 724 s each on 16 vCPUs (AMD EPYC, Intel Xeon).", "r²SCAN response to a field in VASP, 4 runs (99 atoms): 2,127 to 3,763 s each on 16 vCPUs (AMD EPYC).", "r²SCAN+rVV10 force constants in VASP, 4 runs (99 atoms): 648 to 845 s each on 16 vCPUs (AMD EPYC, Intel Xeon).", "r²SCAN+rVV10 elastic constants in VASP, 6 runs (99 atoms): 832 to 1,613 s each on 16 vCPUs (AMD EPYC, Intel Xeon).", "HSE06 levels in VASP, 4 runs (99 atoms): 295 to 524 s each on 16 vCPUs (AMD EPYC, Intel Xeon).", "r²SCAN optical spectrum in VASP, 4 runs (99 atoms): 562 to 1,600 s each on 16 vCPUs (Intel Xeon)."]}